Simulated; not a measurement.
{"formula": "Ca2MnSb2", "space_group": "Cmc2_1", "property": "altermagnetism and spin splitting", "method": {"name": "r²SCAN+rVV10", "program": "dft", "known_error": "Its classing of a given order agreed with a second analysis for all 137 antiferromagnets in our tests, so it is as sure as the calculated order and structure."}, "notes": ["The values leave out spin–orbit coupling.", "The remaining notes are on the crystal's structure and ground state.", "Without a U, the gap in r²SCAN+rVV10 of a compound with moments on an open d shell can be several times too narrow.", "With spin–orbit coupling a gap in r²SCAN+rVV10 is usually too narrow, so it needn't be nearer the real one than the gap without.", "r²SCAN+rVV10 can choose the wrong magnetic order, or give one to a crystal that really has none."], "caution": "The crystal's structure or ground state is in some doubt; see the notes after the results.", "structure": {"cell": {"a": 4.572, "b": 16.886, "c": 7.425}, "sites": [["Ca", "4a", 0, 0.0237, 0], ["Ca", "4a", 0, 0.2026, 0.3206], ["Mn", "4a", 0, 0.4063, 0.1561], ["Sb", "4a", 0, 0.1707, 0.7494], ["Sb", "4a", 0, 0.434, 0.7833]], "relaxed_in": "r²SCAN+rVV10", "starting_structure": "a calculated one from the Alexandria database"}, "values": {"is_altermagnet": false, "largest_spin_moment_within_a_sphere_μB": 4.18, "best_other_order_less_best_altermagnet_meV_per_magnetic_atom": -34}, "ground_state": {"method": "r²SCAN+rVV10", "program": "dft", "energy_above_hull_meV_per_atom": 13, "magnetic_order": "antiferromagnetic"}, "notes_on_the_results": {"notes": ["In the calculated order, spins are opposed in all of the Mn–Mn pairs at 4.57 Å and in all at 4.88 Å. The real crystal's pattern can be another.", "It isn't an altermagnet, since a translation takes one spin's atoms to the other's, which makes the two spins' bands the same at every k-point. Of the orders that were searched, the best altermagnet lies 34 meV per Mn higher. That compares the best order of each sort on the structure and k-points of the search's rougher runs, and so leaves out what each gains by relaxing.", "The remaining notes are on the crystal's structure and ground state.", "The crystal lies 13 meV per atom above another structure of this formula, one from our own calculations in space group Ibam."]}}